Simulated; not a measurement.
{"formula": "Pb4Zr3TiO12", "space_group": "I4mm", "property": "band gap under pressure", "method": {"name": "r²SCAN, from cells of slightly less and more volume with the shape and atoms relaxed, at 0 K", "program": "dft", "known_error": "In our tests of r²SCAN on nine mostly stiff crystals without moments, the gap's dE/d ln V was on average 1.0 eV from the measured one and its dE/dP 7 meV per GPa, though a soft crystal's error per GPa can be many times that."}, "notes": ["The slopes leave out spin–orbit coupling, which can change them.", "The remaining notes are on the crystal's structure and ground state.", "The gap in r²SCAN is typically 20 to 30% too narrow, by our tests.", "With spin–orbit coupling a gap in r²SCAN is usually too narrow, so it needn't be nearer the real one than the gap without."], "caution": "Some of these results are doubtful; see the notes after them.", "values": {"gap_slope_with_pressure_meV_per_GPa": 4.0, "gap_slope_with_log_volume_eV": -0.45, "least_direct_gap_slope_with_log_volume_eV": null, "hydrostatic_bulk_modulus_GPa": 113}, "structure": {"cell": {"a": 8.148, "c": 8.56}, "sites": [["Pb", "8c", 0.2385, 0.2385, 0], ["Zr", "2a", 0, 0, 0.2901], ["Zr", "4b", 0, 0.5, 0.2836], ["Ti", "2a", 0, 0, 0.774], ["O", "2a", 0, 0, 0.0598], ["O", "2a", 0, 0, 0.57], ["O", "4b", 0, 0.5, 0.0535], ["O", "8d", 0.2405, 0, 0.8204], ["O", "8d", 0.2511, 0, 0.3276]], "relaxed_in": "r²SCAN", "starting_structure": "an ordered model of a disordered alloy, made by putting other elements into a structure from the Materials Project or the Crystallography Open Database and relaxing it with the learned potential PET-OMat"}, "ground_state": {"method": "r²SCAN", "program": "dft", "energy_above_hull_meV_per_atom": 40, "band_gap_eV": 2.71, "band_gap_with_spin_orbit_eV": 2.44, "magnetic_order": "none"}, "notes_on_the_results": {"notes": ["With 2% less and more volume (steps of 0.02 in ln V), and the shape and atoms relaxed, the pressure changes by +2.47 and −2.03 GPa, which is a bulk modulus of 113 GPa. Each 1% of volume changes a by 0.18% and c by 0.65%.", "The r²SCAN gap changes by +8 meV when squeezed and by −10 meV when stretched, so dE/d ln V is −0.45 eV and dE/dP is 4.0 meV per GPa.", "The least direct gap is given no slope, since the cell folds the bands of a smaller one.", "Its elastic constants didn't settle whether the structure is mechanically stable, and these results are for it with its symmetry kept.", "A slope of under 1 eV in the volume is within the method's error, so even its sign is unsure.", "The remaining notes are on the crystal's structure and ground state.", "Another structure of this formula, one from the Materials Project in space group Pm, lies 9 meV per atom below the crystal."]}, "run_times": {"this_property": ["r²SCAN relaxation in a fixed cell, 7 runs (20 atoms, 192 k-points): from 14 s (2 steps) to 38 s (7 steps) on 16 vCPUs (AMD EPYC), summing to 3.0 min.", "r²SCAN single point with band energies, 3 runs (20 atoms, 32 k-points, bands at 13 k-points): 24 s each on 4 vCPUs (Intel Xeon), summing to 72 s.", "Together these used 53 vCPU-minutes."]}}